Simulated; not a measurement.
{"formula": "Cs3NaPb4", "space_group": "Cmcm", "property": "surface energy and band edges", "of": {"face": "(0 2 1)", "terminations": ["Cs, with 2 Cs at 0.38 Å beneath it as cut", "Na, with Cs at 1.16 Å beneath it as cut"]}, "method": {"name": "r²SCAN on a slab", "program": "dft"}, "notes": ["The slab's two sides differ, so its energy and stress are their means, and any pair of numbers is in the order of the terminations.", "The slab is bare and stoichiometric. A learned potential (PET-OMat) chose its cut.", "The values leave out spin–orbit coupling."], "caution": "Some of these results are doubtful; see the notes after them.", "structure": {"cell": {"a": 7.416, "b": 17.507, "c": 11.175}, "sites": [["Cs", "4c", 0, 0.2373, 0.25], ["Cs", "8f", 0, 0.3885, 0.5548], ["Na", "4a", 0, 0, 0], ["Pb", "8f", 0, 0.1715, 0.6137], ["Pb", "8g", 0.2179, 0.9528, 0.25]], "relaxed_in": "r²SCAN", "starting_structure": "a measured one from the Crystallography Open Database", "slab": {"atoms": 48, "thickness_A": 20.7, "surface_cell": {"a": 7.42, "b": 14.67, "gamma": 75.4}}}, "values": {"mean_surface_energy_J_per_m2": null, "ionisation_energy_eV": null, "electron_affinity_eV": null}, "ground_state": {"method": "r²SCAN", "program": "dft", "energy_above_hull_meV_per_atom": 0, "magnetic_order": "none"}, "notes_on_the_results": {"notes": ["As cut, the slab has an electric field inside, from a polar cut or from charge that passes between its sides, and it wasn't relaxed. Another termination of this face needn't have one. Such a field tilts a slab's levels, and makes its energy depend on its thickness. So its figures are unreliable, and none is given as a value.", "The cut breaks 7.6 Cs–Pb (3.86 to 4.22 Å) and 2.8 Na–Pb (3.26 to 3.33 Å) bonds per nm², besides 6.6 Cs–Cs (4.09 to 4.83 Å) and 1.9 Cs–Na (4.23 Å) contacts, for the two new faces together.", "The remaining notes are on the crystal's structure and ground state.", "Spin–orbit coupling narrows the gap in r²SCAN little, if at all. In our tests on such compounds of Pb, Bi or Po, that gap was typically 20 to 30% narrower than HSE06's, which may itself be too wide."], "on_the_method": {"known_error": "None applies, since it gives no value."}}, "run_times": {"this_property": ["The learned potential PET-OMat, first guess at the structure, which DFT may not use (16 atoms): 13 s on 4 vCPUs (AMD EPYC).", "The learned potential PET-OMat, screening and relaxations of candidate slabs, 3 runs (at most 128 atoms): from 67 s (1 face) to 7.8 min (12 faces) on 16 vCPUs, summing to 11 min.", "r²SCAN single point, 11 runs: from 18 s (32 atoms, 12 k-points, cell with vacuum) to 4.0 min (48 atoms, 32 k-points, cell with vacuum) on 16 vCPUs, summing to 9.3 min.", "r²SCAN single point, 6 runs: from 25 s (16 atoms, 48 k-points) to 42 s (32 atoms, 6 k-points, cell with vacuum) on 4 vCPUs (AMD EPYC), summing to 3.5 min.", "r²SCAN relaxation in a fixed cell, 7 runs (cell with vacuum): from 26 s (48 atoms, 6 k-points, 2 steps) to 2.2 min (64 atoms, 4 k-points, 9 steps) on 16 vCPUs (AMD EPYC), summing to 5.7 min.", "r²SCAN single point with band energies, 3 runs (48 atoms, cell with vacuum): from 59 s (12 k-points, bands at 14 k-points) to 63 s (9 k-points, bands at 12 k-points) on 16 vCPUs (AMD EPYC), summing to 3.0 min.", "r²SCAN single point with band energies, 2 runs (16 atoms, bands at 1 k-point): 23 s (36 k-points) and 28 s (32 k-points) on 4 vCPUs (AMD EPYC).", "HSE06 single point with band energies (16 atoms, 18 k-points, bands at 5 k-points): 28 s on 32 vCPUs (AMD EPYC).", "HSE06 single point, 3 runs (32 atoms, cell with vacuum): from 79 s to 1.7 min (both of those: 6 k-points) on 16 vCPUs, summing to 4.5 min.", "Together these used 9.4 vCPU-hours.", "These runs were for 5 cuts of its faces together."]}}